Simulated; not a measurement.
{"formula": "Sr3Ge2As4", "space_group": "P2_1/c", "property": "Bader charges", "method": {"name": "r²SCAN+rVV10, with Bader's analysis of the density", "program": "our DFT code", "known_error": "In our tests on over 100 crystals, our DFT code's and VASP's mean charges of an element differed by 0.01 e in the median, and by about 0.3 e at most, in perchlorates, where our DFT code's match a calculation with all the electrons."}, "notes": ["Sites are numbered by element in the order of the structure's list, and are given only where an element's atoms differ by 0.05 e or more.", "A Bader charge is not an oxidation state: in a salt it's usually smaller, and in an alloy it also counts how the atoms share the space.", "Our own script averages the atoms' charges, and gives any maximum of the density on a bond between two like atoms of a non-metal or metalloid to those atoms."], "caution": "The crystal's structure or ground state is in some doubt; see the notes after the results.", "structure": {"cell": {"a": 7.623, "b": 18.507, "c": 7.465, "beta": 111.85}, "sites": [["Sr", "4e", 0.2187, 0.1847, 0.0119], ["Sr", "4e", 0.2555, 0.0627, 0.5114], ["Sr", "4e", 0.2604, 0.559, 0.5031], ["Ge", "4e", 0.212, 0.6287, 0.0281], ["Ge", "4e", 0.3135, 0.7401, 0.9149], ["As", "4e", 0.0084, 0.5608, 0.7538], ["As", "4e", 0.0411, 0.686, 0.2204], ["As", "4e", 0.4953, 0.5681, 0.2405], ["As", "4e", 0.4995, 0.6982, 0.7233]], "relaxed_in": "r²SCAN+rVV10", "starting_structure": "a measured one from the Crystallography Open Database"}, "values": {"mean_charges_e": {"Sr": 1.44, "Ge": 0.36, "As": -1.26}, "charges_of_unlike_sites_e": {"As1": -1.44, "As2": -1.11, "As3": -1.44, "As4": -1.06}, "mean_basin_volumes_Å3": {"Sr": 20.1, "Ge": 19.1, "As": 36.5}}, "ground_state": {"method": "r²SCAN+rVV10", "program": "our DFT code", "energy_above_hull_meV_per_atom": 0, "magnetic_order": "none"}, "notes_on_the_results": {"notes": ["The remaining notes are on the crystal's structure and ground state.", "At its size, the gap in r²SCAN+rVV10 is typically 20 to 40% too narrow, by our tests, and can be under half the real one."]}, "run_times": {"this_property": ["Our DFT code, r²SCAN+rVV10 single point with Bader charges (36 atoms, 48 k-points): 53 s on 16 vCPUs (AMD EPYC)."]}}